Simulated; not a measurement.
{"material": "amorphous Ge₄₇Te₅₃", "family": "selector and phase-change alloys", "design": {"base": "Ge", "second": "Te", "second_percent": 53, "third": null, "third_percent": 0, "fourth": null, "fourth_percent": 0}, "nominal_atomic_percent": {"Ge": 47.0, "Te": 53.0}, "method": "One cell of this glass, which learned potentials quenched from the melt and DFT then relaxed. One cell's values scatter about the glass's. The melts were cooled under a load, which was chosen to bring six trial glasses near their measured densities. So fast a quench leaves more disorder than a real glass has, and the composition may really crystallise or unmix. The cells were relaxed in r²SCAN+rVV10 at one k-point, without spin, first by VASP and then more tightly by our DFT code, which moved this cell's atoms by up to 0.73 Å. The density, the neighbours, the spectrum and HSE06's levels are our DFT code's, of the cells as it left them. The moduli, the formation energy and any dielectric constant are VASP's, of the cells as VASP had left them. A cell counts as relaxed if no force is over 0.15 eV/Å. A learned potential proposes how the ions follow a strain or a field, and directions in which it slides are pinned. That can leave one cell's modulus a fifth too high. The moduli are Voigt's averages, an upper bound. Neighbours are counted within 0.4 Å of the sum of their covalent radii but not across four-membered rings, and their means are over the atoms. The mean bond length averages each kind of bond's median. The formation energy is from the elements' crystals and molecules, whose runs had their own cutoff and k-meshes, with no correction. The electrons' responses are plain r²SCAN's. The spectrum is our DFT code's, of independent electrons on a 2×2×2 mesh, with the empty bands raised by HSE06's shift. Tauc's line is fitted where α is 100,000 to 400,000 per cm. The index is at 1550 nm, from that spectrum alone. The index leaves out the defects' absorption, below the Tauc gap or under 0.25 eV in r²SCAN. A nearly gapless cell's index can be a fifth from the others'. In plain r²SCAN this cell's gap is 0.44 eV at Γ, but 0.07 eV on the spectrum's mesh, so a gap at Γ overstates its band gap.", "check_against_measurements": {"summary": "Against measurements on chalcogenide films and glasses, this method's mean error, and its root-mean-square error in a change, were: density 3% low and 4% (32 cases, and 1 with no value); Young's modulus 14% low and 20% (32 cases); index 7% high and 11% (18 cases); dielectric constant κ 4% high and 24% (8 cases, and 2 with no value); Tauc gap 22% low and 29% (27 cases). Over amorphous materials of all sorts, they were 1% high and 2% for 50 bond lengths, and 1% high and 13% for 53 coordination numbers. Between like materials the Tauc gap did no better than predicting no change. There were too few cases to judge dielectric constant κ. No formation energy or thermal conductivity was compared. The check didn't have our DFT code's relaxation, spectra and levels, so the errors with those are untested.", "properties": {"density": {"bar": "met", "least_change_taken_as_resolved": "10%"}, "Young's modulus": {"bar": "missed, with an error in a change of 20%, against a bar of 13% and 44% for predicting no change", "least_change_taken_as_resolved": "22%"}, "refractive index": {"bar": "missed, with an error in a change of 11%, against a bar of 3.5% and 22% for predicting no change", "least_change_taken_as_resolved": "13%"}, "mean bond length": {"bar": "missed, with an error in a change of 2.7% among films, against a bar of 2% and 22% for predicting no change", "least_change_taken_as_resolved": "4%"}, "mean coordination number": {"bar": "missed, with an error in a change of 13% (15% among films), against a bar of 10% and 69% for predicting no change", "least_change_taken_as_resolved": "17%"}}, "failed": {"Tauc gap, between like materials": "an error in a change of 29%, against a bar of 9% and 24% for predicting no change"}}, "atoms_in_the_cell": {"Ge": 47, "Te": 53}, "density_g_per_cm3": 5.479, "mean_coordination": 2.92, "mean_bond_length_angstrom": 2.673, "formation_energy_ev_per_atom": 0.064, "refractive_index": 4.583, "tauc_gap_ev": 0.436, "hse06_gap_between_levels_at_gamma_ev": 0.617, "failures": ["It gave no response to a field. As VASP had left it, its gap in r²SCAN is under 0.25 eV, which is too narrow for a finite field.", "It gave no elastic constants. The learned potential, which proposes the ions' moves, kept sliding into other minima."], "structure_from_the_learned_potential": {"cubic_cell_side_angstrom": 14.611, "positions_angstrom": {"Ge": [[9.181, 1.893, 1.053], [13.049, 10.413, 9.076], [12.221, 7.642, 5.01], [12.886, 8.403, 11.799], [11.9, 6.521, 8.324], [5.44, 6.776, 10.527], [5.244, 10.41, 6.085], [1.309, 14.552, 4.009], [2.97, 14.015, 0.649], [1.859, 1.522, 11.727], [10.88, 3.724, 11.339], [10.413, 10.772, 14.141], [9.367, 13.057, 11.001], [4.076, 12.518, 11.053], [7.688, 14.068, 12.607], [14.17, 4.69, 7.839], [5.467, 14.497, 11.551], [13.682, 12.677, 1.833], [12.525, 10.491, 13.018], [7.56, 12.774, 0.165], [13.392, 6.317, 13.096], [7.07, 12.839, 3.98], [4.91, 8.891, 4.139], [6.816, 10.474, 1.097], [12.913, 8.824, 1.784], [4.59, 7.597, 14.072], [8.263, 0.182, 7.683], [0.83, 12.059, 12.42], [1.845, 7.364, 1.419], [2.638, 7.597, 7.576], [12.9, 4.912, 0.499], [8.724, 14.096, 5.343], [10.466, 4.172, 0.655], [7.311, 5.946, 1.842], [14.09, 1.912, 12.902], [10.738, 3.424, 8.566], [2.493, 4.518, 12.497], [6.813, 2.129, 7.92], [2.286, 2.609, 9.446], [2.932, 2.207, 6.983], [5.211, 10.534, 9.804], [8.13, 3.65, 4.308], [7.581, 7.502, 7.883], [3.993, 5.336, 4.311], [13.982, 1.884, 6.228], [12.384, 14.262, 6.229], [0.177, 10.476, 5.187]], "Te": [[14.523, 10.132, 0.106], [1.424, 12.083, 3.119], [10.549, 12.367, 5.894], [12.778, 12.361, 11.263], [7.921, 7.439, 10.509], [14.196, 2.092, 8.964], [10.096, 12.964, 0.901], [3.704, 11.705, 13.499], [9.773, 5.51, 13.113], [1.373, 6.879, 13.345], [7.275, 12.999, 9.226], [12.166, 3.893, 6.066], [1.855, 14.428, 6.591], [2.876, 1.477, 2.768], [13.475, 4.491, 11.281], [12.345, 10.259, 3.928], [8.33, 4.197, 7.737], [5.181, 5.229, 12.676], [5.454, 2.167, 10.162], [2.234, 5.177, 9.856], [7.255, 8.217, 14.391], [10.579, 0.728, 8.694], [5.304, 2.351, 5.796], [9.985, 7.131, 6.458], [0.415, 9.114, 10.474], [14.149, 12.311, 7.098], [9.922, 1.516, 4.296], [1.388, 3.947, 5.753], [8.716, 10.649, 12.175], [4.332, 10.095, 1.874], [3.63, 5.368, 1.602], [6.871, 3.169, 1.86], [3.973, 8.725, 11.4], [8.317, 1.968, 13.053], [6.485, 6.745, 4.394], [6.273, 14.212, 1.907], [11.254, 1.492, 12.783], [3.272, 10.296, 7.833], [0.202, 3.174, 0.509], [13.878, 8.023, 7.036], [3.969, 1.269, 13.419], [11.019, 8.477, 10.002], [4.919, 12.871, 5.406], [5.085, 6.278, 7.921], [10.469, 8.509, 0.876], [1.764, 13.699, 10.395], [8.029, 10.443, 3.437], [13.383, 0.389, 3.54], [7.542, 10.043, 7.168], [0.312, 14.073, 14.317], [13.955, 6.41, 2.481], [9.839, 5.534, 2.883], [2.599, 7.715, 4.777]]}}, "structure_relaxed_by_dft": {"cubic_cell_side_angstrom": 14.556, "positions_angstrom": {"Ge": [[9.035, 1.88, 1.084], [12.887, 10.563, 9.126], [12.146, 6.674, 4.784], [12.759, 8.354, 11.79], [11.779, 6.682, 8.336], [5.435, 6.567, 10.586], [5.181, 10.446, 6.158], [1.307, 14.467, 3.918], [3.008, 14.038, 0.62], [1.827, 1.356, 11.52], [10.098, 3.094, 11.781], [10.437, 10.758, 14.138], [9.562, 13.132, 10.992], [4.187, 12.384, 10.98], [7.813, 14.159, 12.565], [13.901, 4.917, 7.761], [5.834, 14.242, 11.058], [13.721, 12.423, 1.783], [12.543, 10.447, 13.026], [7.563, 12.732, 0.09], [13.072, 6.183, 13.126], [7.059, 12.822, 4.002], [5.06, 9.015, 4.134], [6.803, 10.465, 1.055], [12.839, 8.797, 1.872], [4.492, 7.752, 13.798], [8.265, 0.265, 7.651], [0.999, 11.996, 12.528], [2.524, 7.539, 1.027], [2.181, 7.563, 7.261], [12.946, 4.824, 0.717], [8.772, 14.033, 5.348], [10.512, 4.079, 0.846], [7.212, 5.973, 1.879], [14.139, 2.252, 12.755], [10.666, 3.405, 9.248], [2.346, 4.44, 12.551], [6.81, 2.222, 7.875], [2.07, 2.542, 9.258], [3.006, 2.327, 6.794], [5.13, 10.293, 9.727], [8.229, 3.573, 4.4], [7.405, 7.143, 7.678], [3.936, 5.51, 4.358], [14.084, 2.158, 5.933], [12.468, 14.237, 6.119], [0.01, 10.342, 5.03]], "Te": [[14.541, 9.943, 0.138], [1.518, 11.981, 3.104], [10.612, 12.327, 6.041], [12.86, 12.367, 11.34], [7.853, 7.284, 10.37], [13.992, 2.192, 8.723], [10.051, 12.884, 1.0], [3.878, 11.757, 13.469], [9.969, 5.405, 13.153], [1.236, 6.761, 13.289], [7.39, 12.896, 9.203], [12.087, 4.146, 5.87], [1.8, 14.521, 6.505], [2.842, 1.538, 2.748], [13.577, 4.453, 11.228], [12.148, 10.415, 3.799], [8.489, 4.158, 7.862], [5.036, 5.235, 12.872], [5.327, 2.059, 10.004], [2.101, 5.146, 9.848], [7.03, 8.427, 13.967], [10.57, 0.768, 8.731], [5.449, 2.585, 5.66], [9.915, 7.528, 6.587], [0.247, 9.025, 10.298], [14.176, 12.217, 6.976], [9.991, 1.451, 4.199], [1.454, 4.214, 5.764], [8.768, 10.758, 12.141], [4.364, 10.167, 1.898], [3.756, 5.256, 1.641], [6.825, 3.239, 2.059], [3.733, 8.473, 11.222], [7.867, 2.2, 13.096], [6.471, 6.756, 4.489], [6.324, 14.18, 1.901], [11.67, 1.311, 12.991], [3.128, 10.226, 7.794], [0.318, 3.084, 0.62], [13.775, 7.911, 6.764], [3.868, 1.283, 13.205], [10.917, 8.637, 9.967], [4.909, 12.921, 5.463], [4.541, 5.61, 8.316], [10.459, 8.396, 0.808], [1.847, 13.487, 10.288], [7.896, 10.363, 3.53], [13.295, 0.205, 3.447], [7.471, 9.9, 7.139], [0.369, 13.999, 14.279], [14.027, 6.473, 2.519], [9.796, 5.528, 2.973], [2.557, 7.914, 4.567]]}}, "structure_as_vasp_had_left_it": {"cubic_cell_side_angstrom": 14.571, "positions_angstrom": {"Ge": [[9.068, 1.9, 1.02], [12.98, 10.504, 9.14], [12.187, 7.413, 4.818], [12.646, 8.335, 11.798], [11.766, 6.621, 8.341], [5.448, 6.665, 10.629], [5.196, 10.466, 6.137], [1.289, 14.471, 3.932], [3.097, 13.944, 0.667], [1.834, 1.417, 11.579], [10.349, 3.074, 11.62], [10.432, 10.78, 14.208], [9.524, 13.171, 11.024], [4.172, 12.433, 11.005], [7.805, 14.231, 12.584], [14.107, 4.813, 7.765], [5.639, 14.408, 11.339], [13.717, 12.531, 1.724], [12.503, 10.44, 13.034], [7.589, 12.767, 0.094], [12.749, 6.116, 13.089], [7.014, 12.805, 3.964], [5.124, 9.0, 4.124], [6.725, 10.513, 1.029], [12.914, 8.768, 1.752], [4.453, 7.765, 13.854], [8.251, 0.199, 7.655], [0.958, 12.009, 12.516], [2.394, 7.452, 1.003], [2.345, 7.612, 7.337], [12.972, 4.84, 0.71], [8.716, 13.969, 5.348], [10.538, 4.072, 0.88], [7.418, 5.997, 1.926], [14.118, 2.293, 12.783], [10.864, 3.481, 8.662], [2.38, 4.466, 12.463], [6.832, 2.189, 7.865], [2.291, 2.463, 9.26], [3.008, 2.207, 6.728], [5.171, 10.358, 9.771], [8.213, 3.532, 4.419], [7.365, 7.348, 7.776], [3.892, 5.467, 4.317], [13.957, 2.024, 6.073], [12.25, 14.316, 6.049], [0.147, 10.428, 5.18]], "Te": [[0.0, 9.966, 0.061], [1.435, 11.958, 3.116], [10.552, 12.255, 6.023], [12.868, 12.347, 11.343], [7.868, 7.411, 10.427], [14.114, 2.143, 8.845], [10.057, 12.88, 1.092], [3.891, 11.714, 13.48], [9.995, 5.399, 13.175], [1.183, 6.697, 13.264], [7.349, 12.97, 9.31], [12.086, 4.06, 6.056], [1.766, 14.4, 6.526], [2.887, 1.478, 2.78], [13.502, 4.441, 11.22], [12.285, 10.209, 3.862], [8.406, 4.211, 7.808], [5.065, 5.268, 12.875], [5.367, 2.158, 10.035], [2.267, 5.086, 9.757], [7.01, 8.447, 14.025], [10.584, 0.772, 8.657], [5.453, 2.625, 5.664], [9.851, 7.328, 6.531], [0.218, 8.912, 10.424], [14.057, 12.362, 7.043], [9.978, 1.369, 4.239], [1.377, 4.04, 5.686], [8.756, 10.807, 12.201], [4.309, 10.149, 1.927], [3.669, 5.201, 1.608], [6.868, 3.286, 2.007], [3.72, 8.537, 11.254], [8.02, 2.274, 13.033], [6.443, 6.675, 4.497], [6.323, 14.225, 1.892], [11.715, 1.272, 13.107], [3.171, 10.274, 7.812], [0.325, 3.097, 0.621], [13.822, 7.947, 6.926], [3.932, 1.225, 13.278], [10.906, 8.722, 9.862], [4.851, 12.914, 5.398], [4.738, 5.836, 8.219], [10.463, 8.399, 0.838], [1.818, 13.527, 10.329], [7.871, 10.339, 3.477], [13.317, 0.271, 3.405], [7.509, 10.009, 7.147], [0.429, 14.013, 14.305], [14.03, 6.488, 2.543], [9.898, 5.456, 3.078], [2.581, 7.913, 4.615]]}}, "run_times": ["melt and quench on a learned NEP in LAMMPS, and an anneal on PET-MAD-S 1.6, 6 runs (100 atoms): 1,084 to 1,390 s each on 4 vCPUs (AMD EPYC, Intel Xeon).", "r²SCAN+rVV10 relaxation in our DFT code, 6 runs (100 atoms): 55 to 312 s each on 8 vCPUs (AMD EPYC, Intel Xeon).", "r²SCAN optical spectrum and HSE06 levels in our DFT code, 6 runs (100 atoms): 154 to 486 s each on 16 vCPUs (Intel Xeon)."]}